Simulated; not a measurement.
{"formula": "Re2SCl8", "space_group": "C2/m", "property": "electric field gradients and quadrupole couplings", "method": {"name": "r²SCAN+rVV10", "program": "dft", "known_error": "In our tests on 74 crystals, 83 quadrupole couplings of various elements lay typically 10% from the measured ones, and within 25% four times in five, though small ones can be far off."}, "notes": ["The gradients are for atoms at rest. Vzz is the tensor's principal value of largest size. A coupling is the size of eQVzz/h, for the isotope's tabulated quadrupole moment Q (Stone, IAEA, INDC(NDS)-0833, 2021). A site's number counts its element's sites in the structure's order. The gradients are calculated with harder PAW data than usual, which can change the gradients at elements other than Re by about a tenth.", "Spin–orbit coupling is left out, which can move the gradients at and beside Re. In our tests it moved some heavy elements' by next to nothing, and Bi's in Bi₂Se₃ by over half."], "caution": "Some of these results are doubtful; see the notes after them.", "values": {"sites": {"Re": {"Vzz_1e21_V_per_m2": 20.9, "asymmetry": 0.74, "Vzz_axis": "at 86° to its shortest bond (to S)", "isotope": "187Re", "quadrupole_coupling_size_MHz": 981, "highest_NQR_line_MHz": 271}, "S": {"Vzz_1e21_V_per_m2": -6.99, "asymmetry": 0.54, "isotope": "33S", "quadrupole_coupling_size_MHz": 11.7, "highest_NQR_line_MHz": 6.14}, "Cl1": {"Vzz_1e21_V_per_m2": -15.7, "asymmetry": 0.64, "isotope": "35Cl", "quadrupole_coupling_size_MHz": 31.0, "highest_NQR_line_MHz": 16.6}, "Cl2": {"Vzz_1e21_V_per_m2": 15.9, "asymmetry": 0.81, "isotope": "35Cl", "quadrupole_coupling_size_MHz": 31.3, "highest_NQR_line_MHz": 17.3}, "Cl3": {"Vzz_1e21_V_per_m2": 15.1, "asymmetry": 0.93, "isotope": "35Cl", "quadrupole_coupling_size_MHz": 29.7, "highest_NQR_line_MHz": 16.9}}}, "structure": {"cell": {"a": 7.592, "b": 10.521, "c": 7.393, "beta": 90.49}, "sites": [["Re", "4i", 0.1016, 0, 0.2641], ["S", "2a", 0, 0, 0], ["Cl", "4i", 0.1895, 0, 0.5958], ["Cl", "4i", 0.3916, 0, 0.2039], ["Cl", "8j", 0.0934, 0.2164, 0.2998]], "relaxed_in": "r²SCAN+rVV10", "starting_structure": "a calculated one from the Alexandria database"}, "ground_state": {"method": "r²SCAN+rVV10", "program": "dft", "energy_above_hull_meV_per_atom": 82, "magnetic_order": "none"}, "notes_on_the_results": {"notes": ["By Löwdin's projections, Re's d orbitals hold 5.50 electrons, and dxy + dx²−y² − (dxz + dyz)/2 − dz² is +0.29, with z along the axis of Vzz. These counts move charge from anions to cations, so they compare only between sites with like neighbours, and to about 0.03 electron. A positive imbalance makes Vzz more positive, but uneven p orbitals, which aren't counted, often outweigh it.", "Where the asymmetry is near 1, Vzz's sign and axis say little.", "The remaining notes are on the crystal's structure and ground state.", "In r²SCAN+rVV10, a gap as narrow as this crystal's is often half the real one, or less."]}, "run_times": {"this_property": ["r²SCAN+rVV10 single point with electric field gradients, 2 runs (11 atoms, 800 eV cutoff): 15 s (300 k-points) and 32 s (700 k-points) on 16 vCPUs (AMD EPYC).", "r²SCAN+rVV10 single point (11 atoms, 300 k-points): 8 s on 16 vCPUs (AMD EPYC).", "Together these used 15 vCPU-minutes."]}}